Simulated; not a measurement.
{"formula": "BaBi2O4", "space_group": "C2/m", "property": "point defect", "of": {"defect": "Bi vacancy", "site": ["Bi", "4i", 0.4296, 0, 0.736]}, "method": {"name": "r²SCAN+rVV10 supercell at one k-point, searched from several starting structures in PBEsol, corrected for its size, and set against HSE06's band edges", "program": "VASP 6.6.1, with our DFT code for the band edges and the permittivity, and pydefect 0.10.1 for the correction", "known_error": "This sort of defect wasn't checked systematically, but donors' levels deeper than 0.1 eV were 0.4 eV from measured ones on average, and anion vacancies' 0.6 eV; formation energies were 0.5 eV off for Schottky and Frenkel pairs, nearly all in halides, and a like calculation of neutral oxygen vacancies was 0.8 eV off."}, "notes": ["Charges from +3 to −3 were calculated, in a supercell of 56 atoms whose images lie 10.7 Å apart. There, at one mean-value k-point, away from Γ, VASP relaxed 48 defect structures with PBEsol, and then, with r²SCAN+rVV10, the best at each charge that the defect held. A relaxation stops, often at its first step in the second functional, once it is predicted to gain under 4 meV more in the first or 8 meV in the second, and that gain is counted. One that runs out of steps may have up to 50 meV left. The size correction (after Kumagai and Oba) uses a static permittivity of 9 to 38 by axis. Of two sites it is on the one that is lowest at a charge of −3, by 0.22 eV in PBEsol. Its other charges were started only there, and on another site its levels may differ.", "Each charge's spin was chosen at a k-point that splits degenerate levels, and in PBEsol unless another came close there, so a higher one may be the true one. Only the nearest neighbours are listed, so longer bonds may be left out.", "The remaining notes are on the crystal's structure and ground state.", "Without spin–orbit coupling, a wide gap in r²SCAN+rVV10 of an oxide of Bi is typically within about 10% of the measured edge of absorption.", "With spin–orbit coupling a gap in r²SCAN+rVV10 is usually too narrow, so it needn't be nearer the real one than the gap without."], "caution": "Some of these results are doubtful; see the notes after them.", "structure": {"cell": {"a": 19.614, "b": 4.425, "c": 6.076, "beta": 91.65}, "sites": [["Ba", "4i", 0.232, 0, 0.2672], ["Bi", "4i", 0.0993, 0, 0.8142], ["Bi", "4i", 0.4296, 0, 0.736], ["O", "4i", 0.0843, 0, 0.165], ["O", "4i", 0.2022, 0, 0.8403], ["O", "4i", 0.3367, 0, 0.5785], ["O", "4i", 0.4033, 0, 0.0739]], "relaxed_in": "r²SCAN+rVV10", "starting_structure": "a calculated one, made by putting other elements into a structure from the Materials Project or the Crystallography Open Database and relaxing it with the learned potential PET-OMat"}, "values": {"stable_charges": null, "transition_levels": null, "formation_energy_with_fermi_level_at_valence_band_top_eV": null, "formation_energy_with_fermi_level_in_mid_gap_eV": null}, "ground_state": {"method": "r²SCAN+rVV10", "program": "our DFT code", "energy_above_hull_meV_per_atom": 0, "magnetic_order": "none"}, "notes_on_the_results": {"notes": ["The band edges are HSE06's, by our DFT code, 3.7 eV apart. Aligned by the mean electrostatic potential, HSE06's valence-band top lies 0.52 eV below r²SCAN+rVV10's, and its conduction-band bottom 0.19 eV above r²SCAN+rVV10's, whose gap is 3.02 eV with the supercell's settings. These values leave out spin–orbit coupling, which narrows the ground state's gap by 0.16 eV. Unless it is said below, a deep level stays put while those edges move, so its depth changes by that edge's shift.", "The defect's levels aren't settled, since at a charge of −3 the whole cell rearranged. Started from the same rearrangement, the perfect supercell gains nothing that matters in PBEsol, so the rearrangement is the defect's own, and reaches too far for this cell.", "The study goes on without counting those runs of the defect, so none of the numbers below is settled. As the Fermi level rises through the gap, the defect's charge goes from +3 to +2, then +1, then 0, then −1, then −2, then −3. (+3/+2) lies 0.05 eV above the valence-band top and 3.67 eV below the conduction-band bottom. (+2/+1) lies 0.79 eV above the valence-band top and 2.93 eV below the conduction-band bottom. (+1/0) lies 1.18 eV above the valence-band top and 2.54 eV below the conduction-band bottom. (0/−1) lies 1.87 eV above the valence-band top and 1.85 eV below the conduction-band bottom. (−1/−2) isn't settled: it comes out 1.90 eV above the valence-band top and 1.81 eV below the conduction-band bottom, but would move towards the trapped hole's level by as much as that one is too deep. The crossing (−1/−3) doesn't depend on that, and lies 2.22 eV above the valence-band top. (−2/−3) lies 2.54 eV above the valence-band top and 1.18 eV below the conduction-band bottom: its hole traps itself on a single O (one with 3 Ba neighbours). That comes from the closed shell's own orbital, counted from the band edge, which avoids the self-interaction that spreads such a carrier. This level moves with that edge, so HSE06's shift is no part of its depth.", "At a charge of −3, its 4 nearest O (at first 2.03 to 2.31 Å away) move by 0.1 to 0.6 Å outwards. At a charge of −1, one O atom nearby moves 1.9 Å, and then has 1 O at 1.43 Å. At a charge of 0, with one unpaired electron and 94% of the atoms' spin on two O, one O atom nearby moves 1.8 Å, and then has 1 O at 1.30 Å. At a charge of +1, with two unpaired electrons and 86% of the atoms' spin on two O, one O atom nearby moves 2.0 Å, into the empty site, and then has 1 O at 1.27 Å. At a charge of +2, with one unpaired electron and 92% of the atoms' spin on three O, one O atom nearby moves 2.1 Å, into the empty site, and then has 2 O at 1.37 Å. At a charge of −2 the defect has the trapped hole. 84% of its orbital is on one O, with 10% on one Ba nearby. The O's 3 bonds to Ba, of 2.52 to 2.64 Å, lengthen by between 0.00 and 0.12 Å.", "Formation energy, not settled: 3.40 eV with the Fermi level in mid-gap (1.38 eV at the valence-band top and −1.44 eV at the conduction-band bottom), under the conditions of growth that favour the defect most, with a chemical potential, counted from the element at 0 K, of −1.65 eV for Bi, in equilibrium with solid Bi₂O₃ from the Materials Project and solid BaBiO₃ from the Materials Project. Under the conditions that favour it least, it costs 1.65 eV more. Where the energy is below zero, the defect would form until it had moved the Fermi level.", "At a charge of −1 the defect can capture a hole from the valence-band top, which frees 1.87 eV. Its luminescence isn't settled, since its levels aren't, so these numbers are only for information. The atoms then move, by 5.2 amu^½ Å in mass-weighted distance, and give 1.04 eV to phonons, so the emission peaks at 0.83 eV. Of that relaxation, 0.26 eV is the correction for the cell's size, mostly for the ions' polarisation beyond it. The motion and its forces are only those within the cell. By the forces that set off that motion, the phonons' mean energy is 42 meV, and so the Huang–Rhys factor is 25. That makes the band 0.49 eV wide at half its height in the cold, and 0.60 eV at 300 K. The two states' parabolas cross 0.16 eV up, which is the classical barrier to capture without light. Any error in HSE06's gap passes into these energies.", "At a charge of +1, 0, −1 and −3 at least one starting structure didn't settle, or rearranged the whole cell, and is left out. At a charge of −1 or above, the vacancy's holes can bond the anions around it in many ways. So further starting structures brought those anions together, or moved one towards the empty site. The most promising new structures, if any, were also relaxed in r²SCAN+rVV10, and count where it finds them clearly lower. A still lower one isn't ruled out. That near the valence-band top, and at so high a charge, (+3/+2) may not lie in the gap at all, given the error of the correction for the cell's size.", "These further numbers aren't settled. Another state at a charge of −3 isn't counted, since the whole cell rearranged. If it is counted, then by r²SCAN+rVV10's own states, at +3, +2, +1, 0, −1, −2 and −3, without the trapped one, (−1/−3) lies 1.62 eV below the conduction-band bottom.", "The remaining notes are on the crystal's structure and ground state.", "The crystal's relaxation moved far from the starting structure."]}, "run_times": {"this_property": ["Our DFT code, r²SCAN single point (14 atoms, 36 k-points): 8 s on 4 vCPUs (AMD EPYC 9R45).", "Our DFT code, r²SCAN single point (14 atoms, 144 k-points): 12 s on 16 vCPUs (AMD EPYC).", "Our DFT code, r²SCAN single point with band energies, 4 runs (14 atoms): from 13 s (100 k-points, bands at 4 k-points) to 29 s (36 k-points, bands at 90 k-points) on 4 vCPUs (Intel Xeon), summing to 86 s.", "Our DFT code, HSE06 single point with band energies (14 atoms, 25 k-points, bands at 6 k-points): 93 s on 16 vCPUs (AMD EPYC).", "Our DFT code, r²SCAN DFPT Γ-point phonons, permittivity and Born charges with their ground state (14 atoms, 36 k-points, further k-points of its own for the field's response): 1.7 min on 4 vCPUs (Intel Xeon 6975P-C).", "pydefect, finite-size charge corrections, 64 runs: 2 to 5 s each on 4 vCPUs (AMD EPYC), summing to 2.5 min.", "Its runs, timed or not, include those on the perfect crystal, and any on an element, but not those behind its hull of competing phases."]}}